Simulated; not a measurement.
{"formula": "LiYbF4", "space_group": "I4_1/a", "property": "relaxed structure and formation energy", "method": {"name": "r²SCAN", "program": "our DFT code", "known_error": "On oxides and halides in our tests, it missed measured formation enthalpies by 0.07 eV per atom and volumes by 1% on average."}, "notes": ["A learned potential took the relaxation's first steps, and DFT finished it. No distortion of lower symmetry was looked for, except any that an order of spins or orbitals brings, so the crystal may be unstable against one.", "The values with spin–orbit coupling rest on a further run, with no atom moved and the spins started along c. All the others leave it out. In our tests on six compounds, our DFT code and VASP differed by 0.01 eV per atom on average in the coupling's effect on the formation energy.", "The hull is built from a list of measured and predicted phases of these elements, in the same method. Most of those were relaxed by a learned potential and then loosely by DFT, which in a few left the potential's cell as it was.", "The formation energy is relative to bcc Li, fcc Yb and F₂ molecules.", "r²SCAN binds trivalent Yb too weakly, by about 0.6 eV for each Yb atom beyond its usual error, and divalent YbCl₂ by 0.4, in our tests against measurement. It also puts Yb's filled 4f levels too high, which narrows the gap of a compound of divalent Yb or closes it.", "Beside the open 4f shell of trivalent Ce, Eu or Yb, the gap in r²SCAN usually opens at the 4f levels, and was 4 to 8 times too narrow in our tests on five oxides.", "With spin–orbit coupling a gap in r²SCAN is usually too narrow, so it needn't be nearer the real one than the gap without.", "r²SCAN can choose the wrong magnetic order, or give one to a crystal that really has none."], "caution": "Some of these results are doubtful; see the notes after them.", "structure": {"origin_choice": 2, "cell": {"a": 5.114, "c": 10.562}, "sites": [["Li", "4a", 0, 0.25, 0.125], ["Yb", "4b", 0, 0.25, 0.625], ["F", "16f", 0.1691, 0.0296, 0.7921]], "relaxed_in": "r²SCAN", "before_relaxation": {"source": "a measured one from the Crystallography Open Database", "space_group": "I4_1/a", "origin_choice": 2, "cell": {"a": 5.133, "c": 10.588}, "sites": [["Li", "4a", 0, 0.25, 0.125], ["Yb", "4b", 0, 0.25, 0.625], ["F", "16f", 0.1661, 0.0334, 0.7936]]}}, "values": {"formation_energy_eV_per_atom": -3.836, "energy_above_hull_meV_per_atom": 0, "cohesive_energy_eV_per_atom": 5.02, "band_gap_eV": 1.24, "gap_is_direct": true, "least_direct_gap_eV": 1.24, "density_g_per_cm3": 6.15, "volume_Å3_per_atom": 11.51, "magnetic_order": "ferromagnetic", "kind_of_order_is_decided_in_this_method": false, "net_moment_μB_per_formula_unit": 1.0, "formation_energy_with_spin_orbit_eV_per_atom": -3.856, "band_gap_with_spin_orbit_eV": 0.9, "dimensions_of_bonding": 3, "is_polar": false, "nearest_neighbours_Å": {"Li–F": 1.89, "Yb–F": 2.21}, "neighbours": {"Li": "4 F at 1.89 Å [LiF₄ tetrahedron, angles 102 to 125°]", "Yb": "8 F (4 at 2.21 and 4 at 2.27 Å) [YbF₈ triangular dodecahedron]", "F": "1 Li at 1.89 Å and 2 Yb at 2.21 and 2.27 Å"}, "shortest_distances_of_other_pairs_Å": {"Li–Yb": 3.62, "Li–Li": 3.68, "Yb–Yb": 3.68}, "lowest_mixture_of_other_formulas": [{"formula": "YbF3", "space_group": "Pnma", "share_of_atoms": 0.667, "formation_energy_eV_per_atom": -4.123, "structure_is_from": "the Materials Project"}, {"formula": "LiF", "space_group": "Fm-3m", "share_of_atoms": 0.333, "formation_energy_eV_per_atom": -3.171, "structure_is_from": "the Materials Project"}], "energy_above_that_mixture_meV_per_atom": -30}, "measured": ["Measured at an unlisted temperature: a = 5.133 Å and c = 10.588 Å (Thoma et al., Inorganic Chemistry 9, 1096, 1970; COD 4344179). The relaxed volume is 1.0% smaller. In the measured cell, the relaxed fractional coordinates put every atom within 0.03 Å of its measured place.", "The measured magnetic order is antiferromagnetic, with k = (1, 0, 0), at 0.05 K, by neutron diffraction, on a powder (Babkevich et al., arXiv:1605.03443, 2016).", "The measured ordered moment of its Yb atoms is 1.9 ± 0.1 μB, at 0.05 K, by neutron diffraction, on a powder (Babkevich et al., arXiv:1605.03443, 2016). In Yb the orbital moment adds to the spin and is the larger, so the measured moment can't be compared with a calculated spin, and any nearness of the two is chance.", "The measured Néel temperature is 0.13 K, by ac susceptibility, on a single crystal (Babkevich et al., arXiv:1605.03443, 2016).", "The measured direction of the moments is in the basal plane, at 0.05 K, by neutron diffraction, on a powder (Babkevich et al., arXiv:1605.03443, 2016).", "A real order can be non-collinear, or repeat over a longer distance than any of the few arrangements that are calculated.", "An ordered moment that is measured by neutrons includes the orbital part, and in an antiferromagnet is lowered by zero-point fluctuations of the spins, while a calculated one is the spin within a sphere.", "Measured: density 6.09 g/cm³ (single crystal).", "Measured: density 6.08 g/cm³ (scheelite, single crystal, X-ray diffraction).", "Measured: volume 11.63 Å³/atom (diffraction)."], "notes_on_the_results": {"notes": ["The lowest orders that were compared lie within 1 meV per magnetic atom of each other, so in this method the crystal would order only below about 10 K, if at all, unless other pairs of spins couple more strongly.", "Through its 4 F, Li shares corners with 8 Yb. Through its 8 F, Yb shares edges with 4 Yb, and corners with 8 Li.", "Another structure of this formula, one built by analogy with a form of LiLuF₄, in space group C2/c, is level with the crystal, and has nearly the same volume.", "The relaxed crystal is itself among the listed phases, one from the Materials Project, and the Materials Project or the COD lists a sample in its space group.", "The magnetic order is undecided, since the lowest states are too close to rank with confidence.", "The gap depends on the order: in r²SCAN and on the same k-points, another state, with opposed spins and no net moment, has a gap that is 0.05 eV wider.", "The band gap is direct, at Γ. Both edges of the gap belong to the minority spin."]}, "run_times": {"relaxation_and_ground_state": ["Our DFT code, r²SCAN single point, 7 runs (12 atoms): from 6 s (75 k-points, light settings) to 45 s (300 k-points, spin-polarised) on 4 vCPUs (AMD EPYC), summing to 2.4 min.", "Our DFT code, r²SCAN single point, 4 runs (24 atoms, 64 k-points, spin-polarised, light settings): 12 to 26 s each on 16 vCPUs (AMD EPYC), summing to 84 s.", "Our DFT code, r²SCAN relaxation (12 atoms, 75 k-points, spin-polarised, 9 steps): 37 s on 16 vCPUs (AMD EPYC).", "Our DFT code, r²SCAN single point with band energies (12 atoms, 300 k-points, bands at 81 k-points, spin-polarised): 15 s on 16 vCPUs (AMD EPYC).", "Our DFT code, r²SCAN single point with band energies, 2 runs (12 atoms, spin-polarised): 18 s (4×4×4 k-mesh, bands at 12 k-points) and 31 s (300 k-points, bands at 3 k-points) on 4 vCPUs (AMD EPYC).", "Our DFT code, r²SCAN+SOC single point with band energies, 2 runs (12 atoms, 4×4×4 k-mesh): 30 s (bands at 12 k-points) and 57 s (with a search for the band edges over many further k-points) on 16 vCPUs (AMD EPYC).", "Together these used 72 vCPU-minutes."]}}